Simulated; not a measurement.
{"formula": "Ba2SiS4", "space_group": "P2_1/m", "property": "lattice thermal conductivity", "of": {"temperature_K": 600}, "method": {"name": "the phonons' Boltzmann equation with three-phonon, four-phonon and isotope scattering, and wave-like tunnelling between branches, on forces from r²SCAN+rVV10", "program": "The DFT code, phono3py 4.13 and FourPhonon 1.3, with our own scripts for the force constants", "known_error": "In our test of r²SCAN near 300 K on 7 crystals with such strongly damped phonons, it was typically a factor of 1.4 from the measured value, and mostly too low."}, "notes": ["The crystal is taken as perfectly ordered, and any mixing of its elements on one kind of site, as in a solid solution, would usually lower the conductivity, and greatly if their masses differ widely.", "The conductivity is a mean over directions, for the perfect lattice as it is at 0 K, whether or not that survives to this temperature.", "The force constants were fitted to the forces in 100 randomly displaced supercells, with Born charges found by perturbation theory with r²SCAN.", "The strongest bonds set the cubic forces' share, which says little of a loosely held atom.", "The carriers' medians are weighted by the heat that each mode carries, and that of the free path needn't be the product of the other two. These medians follow whichever modes still carry the heat, so more scattering can raise them.", "Branches are counted from the lowest at each wavevector.", "The phonons' mesh has 567 wavevectors, and a listed mode's share of the heat is that of all its equivalent wavevectors together. The modes nearest Γ also stand for the longer waves that the mesh misses, so their shares, and those of the lowest frequencies, depend on the mesh. The four-phonon rates are sampled at random, so the lifetime and share of a mode that is scattered mostly that way can be far off.", "Tunnelling between branches is in the conductivity, and is left out of the shares of the heat and of the medians.", "An element's sites are numbered in the order in which the structure lists them.", "Wavevectors q are in the reciprocal axes of the conventional cell.", "The remaining notes are on the crystal's structure and ground state.", "The gap in r²SCAN+rVV10 is typically 20 to 30% too narrow, by our tests."], "caution": "Some of these results are doubtful; see the notes after them.", "values": {"conductivity_W_per_m_K": 0.71, "conductivity_by_axis_W_per_m_K": {"a": 0.63, "b": 0.77, "c": 0.77}, "principal_conductivities_W_per_m_K": [0.56, 0.77, 0.79], "isotopically_pure_conductivity_W_per_m_K": 0.71, "conductivity_in_100_nm_grains_W_per_m_K": 0.61, "conductivity_by_axis_within_one_100_nm_grain_W_per_m_K": {"a": 0.55, "b": 0.68, "c": 0.66}, "frequency_below_which_heat_is_carried_in_100_nm_grains_cm-1": {"50%": 37, "90%": 159}, "percent_of_heat_by_the_lowest_three_branches_in_100_nm_grains": 72, "lattice_thermal_diffusivity_mm2_per_s": 0.47, "isochoric_heat_capacity_MJ_per_m3_K": 1.51, "heat_carriers": {"median_free_path_nm": 11, "median_speed_km_per_s": 2.0, "median_lifetime_ps": 4.6, "percent_of_heat_capacity_that_carries_half_the_heat": 0.67}, "frequency_below_which_heat_is_carried_cm-1": {"50%": 33, "90%": 140}, "percent_of_heat_by_frequency_cm-1": {"0 to 25": 32, "25 to 50": 40, "50 to 75": 10, "75 to 100": 5, "100 to 125": 2, "125 to 150": 1, "150 to 175": 3, "175 to 200": 1, "200 to 225": 0, "225 to 250": 1, "over 250": 4}, "percent_of_heat_by_branch": {"1": 29, "2": 22, "3": 25, "4": 2, "5": 1, "6": 1, "7 to 42": 19}, "modes_that_carry_the_most_heat": [{"branch": 3, "at": "q = (1/9, 0, 0)", "equivalent_wavevectors": 2, "frequency_cm-1": 20, "speed_km_per_s": 3.8, "lifetime_ps": 15, "percent_of_heat": 2.9}, {"branch": 3, "at": "q = (0, 0, 1/7)", "equivalent_wavevectors": 2, "frequency_cm-1": 23, "speed_km_per_s": 4.0, "lifetime_ps": 12, "percent_of_heat": 2.4}, {"branch": 3, "at": "q = (1/9, 1/9, 0)", "equivalent_wavevectors": 4, "frequency_cm-1": 29, "speed_km_per_s": 3.5, "lifetime_ps": 8.5, "percent_of_heat": 2.4}, {"branch": 3, "at": "q = (1/9, 0, −1/7)", "equivalent_wavevectors": 2, "frequency_cm-1": 32, "speed_km_per_s": 4.5, "lifetime_ps": 8.0, "percent_of_heat": 2.2}, {"branch": 3, "at": "q = (0, 1/9, 1/7)", "equivalent_wavevectors": 4, "frequency_cm-1": 32, "speed_km_per_s": 3.9, "lifetime_ps": 6.6, "percent_of_heat": 2.2}, {"branch": 1, "at": "q = (0, 1/9, 0)", "equivalent_wavevectors": 2, "frequency_cm-1": 11, "speed_km_per_s": 1.9, "lifetime_ps": 45, "percent_of_heat": 2.1}, {"branch": 1, "at": "q = (0, 0, 1/7)", "equivalent_wavevectors": 2, "frequency_cm-1": 14, "speed_km_per_s": 2.4, "lifetime_ps": 26, "percent_of_heat": 1.9}, {"branch": 1, "at": "q = (1/9, 0, 0)", "equivalent_wavevectors": 2, "frequency_cm-1": 12, "speed_km_per_s": 1.9, "lifetime_ps": 39, "percent_of_heat": 1.9}], "heat_capacity_weighted_anharmonic_linewidth_percent_of_frequency": 6.3, "that_linewidth_without_four_phonon_scattering_percent": 4.1, "cubic_forces_at_classical_thermal_displacements_percent_of_harmonic": 25, "four_phonon_percent_of_heat_carrying_phonons_scattering": 16, "tunnelling_percent_of_conductivity": 22}, "structure": {"cell": {"a": 6.594, "b": 6.724, "c": 8.898, "beta": 109.3}, "sites": [["Ba", "2e", 0.2066, 0.25, 0.0381], ["Ba", "2e", 0.3025, 0.25, 0.5825], ["Si", "2e", 0.8028, 0.25, 0.2172], ["S", "2e", 0.59, 0.25, 0.3522], ["S", "2e", 0.6514, 0.25, 0.9636], ["S", "4f", -0.007, 0.4993, 0.722]], "relaxed_in": "r²SCAN+rVV10", "starting_structure": "a calculated one from the Alexandria database"}, "ground_state": {"method": "r²SCAN+rVV10", "program": "dft", "energy_above_hull_meV_per_atom": 0, "magnetic_order": "none"}, "notes_on_the_results": {"notes": ["The direction of the lowest principal value lies 15° from the normal to b and c.", "The conductivity would be 20% higher without four-phonon scattering, and unchanged in the relaxation-time approximation.", "Our own correction for the longest sound waves, which phono3py's mesh samples poorly, gives 12% of the conductivity.", "The grains' walls are taken to scatter every phonon. The conductivity in grains includes 0.15 W/(m K) of tunnelling, which was calculated again with the walls' scattering added to the modes' widths. The values by axis within one grain include tunnelling.", "Tunnelling isn't calculated again for the mean values without four-phonon scattering and with one isotope of each element, but is held at 0.15 W/(m K).", "By the fitted force constants, the lowest optical mode at Γ is 59 cm⁻¹, with 89% of its kinetic energy on Ba (77% on Ba2 and 11% on Ba1); and the lowest mode of the waves that double the cell, at q = (1/2, 0, 1/2), is 34 cm⁻¹, with 69% of its kinetic energy on Ba (50% on Ba2 and 19% on Ba1) and 25% on S (12% on S3). Under 40 cm⁻¹ the fit can be off by tens of cm⁻¹, and can hide a weak instability. A mode can be low because its atoms are heavy, so these shares needn't show which atom is held most loosely.", "At 600 K its phonons are strongly damped. Heat then also shifts their frequencies, which is left out, and can change the value by a third or more.", "A separate calculation of its harmonic spectrum, by frozen waves, found no imaginary mode at its own wavevectors."]}, "run_times": {"this_property": ["Drawing of randomly displaced supercells: 2 s on 4 vCPUs (AMD EPYC).", "r²SCAN+rVV10 single point, 104 runs: from 6 s (42 atoms, 6 k-points) to 32 s (70 atoms, 6 k-points) on 16 vCPUs, summing to 23 min.", "r²SCAN DFPT permittivity and Born charges with their ground state (14 atoms, 24 k-points, further k-points of its own for the field's response): 71 s on 16 vCPUs (Intel Xeon).", "phono3py and FourPhonon, phonon Boltzmann transport with three-phonon scattering and randomly sampled four-phonon processes, after a fit of force constants to given forces (14 atoms, 567 three-phonon q-points): 5.3 min on 16 vCPUs (AMD EPYC).", "Together these used 7.8 vCPU-hours."]}}